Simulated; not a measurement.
{"formula": "TlPuVO6", "space_group": "C2", "property": "magnetic ground state among collinear orders", "method": {"name": "r²SCAN+U (U = 1 eV on Pu and 1 eV on V)", "program": "dft", "known_error": "Our tests don't give its error for the magnetic order of a compound of Np or Pu, and it can choose the wrong order, or give one to a crystal that really has none."}, "notes": ["The moments are spins alone, and a site's is that within a sphere whose radius is about 0.4 of its atom's shortest bond.", "A label such as O2 counts that element's sites, in the structure's order.", "The values with spin–orbit coupling rest on a further run, with no atom moved and the spins started along c. All the others leave it out. A small change in an actinide's spin doesn't show that the coupling matters little.", "The moments on plutonium are the spins alone, without the orbital moment, which opposes the spin and is usually as large or larger. The real moments on plutonium, and their order, may be quite different, or they may vanish."], "caution": "Some of these results are doubtful; see the notes after them.", "structure": {"cell": {"a": 5.023, "b": 11.214, "c": 5.883, "beta": 95.92}, "sites": [["Tl", "2a", 0, 0, 0], ["Pu", "2b", 0, 0.7179, 0.5], ["V", "2b", 0, 0.4401, 0.5], ["O", "4c", 0.1421, 0.5402, 0.3324], ["O", "4c", 0.2463, 0.7192, 0.7345], ["O", "4c", 0.2495, 0.8581, 0.3468]], "relaxed_in": "r²SCAN+U (U = 1 eV on Pu and 1 eV on V)", "starting_structure": "a calculated one from the Alexandria database"}, "values": {"magnetic_order": "ferromagnetic", "kind_of_order_is_decided_in_this_method": false, "net_moment_μB_per_formula_unit": 2.0, "magnetisation_T": 0.14, "site_moments_μB": {"Pu": 1.65, "O2": -0.11}, "with_spin_orbit": {"sizes_of_spin_moments_μB": {"Pu": 1.54}, "net_spin_moment_μB_per_formula_unit": 1.88}, "without_it_on_the_same_k_points": {"sizes_of_spin_moments_μB": {"Pu": 1.65}, "net_spin_moment_μB_per_formula_unit": 2.0}, "list_of_orders": [{"order": "spins opposed in none of the Pu–Pu pairs at 5.02 Å, none at 5.88 Å and all at 6.14 Å", "energy_meV_per_magnetic_atom": -0.1}, {"order": "spins opposed in none of the Pu–Pu pairs at 5.02 Å, all at 5.88 Å and none at 6.14 Å", "energy_meV_per_magnetic_atom": 0.0}, {"order": "spins opposed in none of the Pu–Pu pairs at 5.02 Å, all at 5.88 Å and all at 6.14 Å", "energy_meV_per_magnetic_atom": 0.0}, {"order": "parallel spins", "energy_meV_per_magnetic_atom": 0}, {"order": "spins opposed in all of the Pu–Pu pairs at 5.02 Å, none at 5.88 Å and half at 6.14 Å", "energy_meV_per_magnetic_atom": 0.0}]}, "ground_state": {"method": "r²SCAN+U", "program": "dft", "energy_above_hull_meV_per_atom": 90}, "notes_on_the_results": {"notes": ["By their coarse meshes of k-points, the list's energies can be several meV off.", "The lowest orders that were compared lie within 1 meV per magnetic atom of each other, so in this method the crystal would order only below about 10 K, if at all, unless other pairs of spins couple more strongly.", "The magnetic order is undecided, since the lowest states are too close to rank with confidence. One of them has opposed spins and no net moment, and the values are for another.", "No state is clearly lower than this one, of those found from seven collinear starts. The list's distances and energies, per Pu, are from rougher runs with fewer k-points, on the structure relaxed from parallel spins. With the full k-points, and relaxed only where that promised a gain, the best other state lies 0.1 meV per Pu lower. That is so slight that parallel spins are shown by convention. In the rougher runs, an opposed order at 0.0 meV per Pu has a gap in r²SCAN+U that is 0.07 eV wider than parallel spins'. The list leaves out further states, from 0.0 up.", "The electrons with a U may settle in several states, and this is the lowest that a search found in this cell."]}}